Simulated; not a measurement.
{"formula": "PdIrSe4", "space_group": "P2/m", "property": "optical response and colour of a metal", "method": {"name": "r²SCAN+rVV10", "program": "dft", "known_error": "In our tests on 21 metals, its reflectance near 633 nm missed the measured one by 4 percentage points in the median, but by 19 to 28 in copper, TiN and AuAl₂, and in an earlier test by 38 in VN."}, "notes": ["The spectrum is that of independent particles, without local fields or spin–orbit coupling. The free electrons' damping isn't calculated, but taken as 0.1 eV. The transitions between bands are smeared by 0.1 eV, and their lifetimes, which would smooth peaks and dips, are left out.", "A reflectance is a flat surface's at normal incidence, and the colour is that of its mirror reflection in daylight. They and ε are means over polarisations. The film is free-standing and has that mean ε, and the sunlight is AM1.5G. The sphere is far smaller than the wavelength, and a value for a range is a mean over photon energy.", "Local fields would change ε most for light polarised perpendicular to its layers.", "The lowest plasmon is taken as the first energy at which ε₁ rises through zero with an ε₂ under 2, or under 5 if that zero is sharp. The strongest peak of energy loss can lie far higher."], "structure": {"cell": {"a": 4.973, "b": 3.723, "c": 6.447, "beta": 92.32}, "sites": [["Pd", "1a", 0, 0, 0], ["Ir", "1f", 0, 0.5, 0.5], ["Se", "2m", 0.2661, 0, 0.3563], ["Se", "2n", 0.2516, 0.5, 0.8377]], "relaxed_in": "r²SCAN+rVV10", "starting_structure": "a calculated one from the Alexandria database"}, "values": {"unscreened_plasma_energy_of_free_electrons_eV": 3.48, "least_unscreened_plasma_energy_over_polarisations_eV": 2.51, "polarisation_of_plasmon_and_onset": "in the direction in which the crystal conducts best", "lowest_plasmon_eV": 5.74, "interband_onset_eV": null, "reflectance_percent": {"450 nm": 48, "550 nm": 55, "633 nm": 57, "650 nm": 57}, "permittivity_at_633_nm": {"ε1": -0.84, "ε2": 23}, "interband_ε2": {"0.5 eV": 30, "0.75 eV": 37, "1 eV": 40, "1.25 eV": 27, "1.5 eV": 22, "2 eV": 22, "3 eV": 11, "5 eV": 6.2}, "plasmonic_quality_−ε1/ε2_at_633_nm": 0.04, "colour_CIELAB": {"L*": 79, "a*": -1, "b*": 7, "C*": 7}, "sunlight_absorbed_by_an_opaque_piece_percent": 44, "daylight_through_a_10_nm_film_percent": 24, "width_of_hyperbolic_range_eV": 0.0, "absorption_of_a_small_sphere_in_water_um2_per_um3": {"400 to 700 nm": 17, "700 to 1350 nm": 4.5}, "mean_interband_ε2_from_800_to_2500_nm": 32}, "ground_state": {"method": "r²SCAN+rVV10", "program": "dft", "energy_above_hull_meV_per_atom": 15, "magnetic_order": "none"}, "notes_on_the_results": {"notes": ["The free electrons' plasma energy is 3.48 eV (4.3 at 28° from c, 3.4 along b and 2.5 at 26° from a). The plasmon is given for light polarised in the direction in which the crystal conducts best. That polarisation's ε₁ first rises through zero at 0.52 eV, but with an ε₂ of 61 that is too damped to count as a plasmon. The lowest zero that is sharp, or has little loss, is the plasmon at 5.74 eV.", "Up to 8 eV, the mean ε₂ of the transitions between bands has a local peak of 41 at 0.9 eV. For light polarised in the direction in which the crystal conducts best, the ε₂ of the transitions between bands is already over 1 at 0.3 eV, the lowest energy that is looked at, so no onset is given. A clear window, in which it stays under 1 just above the plasmon, is looked for only where the plasmon lies under 5 eV.", "At 633 nm, by axis, ε is −11 + 22i nearly perpendicular to the ab plane, 2.7 + 25i along b and 5.4 + 21i at 10° from a. Depending on the polarisation, the reflectance runs from 51 to 66%, a contrast of 15 points.", "The absorption of a small sphere of it in water has no strong, clear peak between 0.5 and 5 eV, but rises to 87 μm² per μm³ by 5 eV. The sphere's plasmon needs ε₁ near −3.5 and a small ε₂.", "From 0.82 eV to 3.26 eV, ε₁ is negative for one polarisation and positive for another, and that is the widest of several such stretches. But to count as hyperbolic it has to be larger in size than ε₂ in both, and no such range is 0.05 eV wide. Within that stretch it comes nearest at 1.38 eV, where ε is −17 + 30i at 20° from c and 10 + 18i at 18° from a."]}, "run_times": {"this_property": ["r²SCAN+rVV10 single point with independent-particle optics (6 atoms, 480 k-points, 240-point k-mesh for the optics, 95 bands, k·p interpolation between the k-points): 87 s on 4 vCPUs (AMD EPYC)."]}}